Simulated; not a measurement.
{"formula": "Y0.933Ru0.067N", "space_group": "Fm-3m", "property": "random alloy", "of": {"alloy": "Y1-xRuxN", "x": 0.067}, "method": {"name": "r²SCAN on a special quasirandom cell of 60 atoms, at 0 K and without the entropy of mixing", "program": "The DFT code, and icet 4.0 for the arrangement", "known_error": "We have no test on such alloys, and in our tests on eight alloys of two metals, the mixing energy missed the measured or fitted one by 17 meV per atom on average, and by 48 in Cu–Au."}, "notes": ["In our tests two codes' mixing energies differed by up to 1.3 meV per atom, which here would be 0.04 eV in the interaction parameter.", "The cell's spins were started in the ferromagnetic order that was found for RuN. No other start was tried, so a lower state may exist, and a real alloy's spins may be disordered. The mixing energy is taken from each end member's own lowest state, which for YN has no moments.", "In our tests on metals, r²SCAN made strong magnets' moments 14% too large on average, and gave moments to many that have no magnetic order, which can also shift a mixing energy.", "Without a U, r²SCAN's gap in a compound with moments on an open d shell can be several times too narrow, or missing.", "Spin–orbit coupling is left out, though it is strong on Ru, and can change or remove the moments, and with them the order and any gap.", "The cell holds only 2 Ru atoms, so it is a rough stand-in for a random alloy.", "The distances are means over each shared site's 6 nearest atoms.", "The formation energy is relative to hcp Y (ferromagnetic in r²SCAN, unlike the real metal; the moments lower that metal by about 40 meV per Y atom), hcp Ru and N₂ molecules."], "caution": "Some of these results are doubtful; see the notes after them.", "structure": {"cell": {"a": 4.85}, "sites": [[{"Y": 0.933, "Ru": 0.067}, "4a", 0, 0, 0], ["N", "4b", 0.5, 0.5, 0.5]], "relaxed_in": "r²SCAN", "starting_structure": "one between the relaxed YN and RuN, both begun in the structure of YN, which is a measured one from the Crystallography Open Database"}, "values": {"mixing_energy_meV_per_atom": 2.9, "interaction_parameter_eV_per_shared_site": 0.092, "formation_energy_eV_per_atom": -1.775, "net_spin_moment_μB_per_atom": 0.03, "mean_sizes_of_spin_moments_in_atomic_spheres_μB": {"Ru": 0.55}, "density_g_per_cm3": 6.04, "volume_Å3_per_atom": 14.26, "volume_above_vegards_law_percent": -0.4, "mean_nearest_neighbour_distances_Å": {"Y–N": 2.43, "Ru–N": 2.34}}, "ground_state": {"method": "r²SCAN", "program": "dft", "energy_above_hull_meV_per_atom": 54}, "notes_on_the_results": {"notes": ["The cell has no gap in r²SCAN, so HSE06 wasn't run.", "By a learned potential, RuN would distort in this structure and gain 355 meV per atom. Its energy and volume leave that out, while the alloy's cell was free to distort, so the mixing energy may be too low, and the departure from Vegard's law may be the distortion's.", "Among measured and predicted phases the hull is of YN (Fm-3m), solid N2 (Pa-3) and Ru, and lies 51 meV per atom below the end members in this structure, from which the mixing energy is taken.", "The mixing energy takes the end members on the cell's own k-points, and would be 2.8 meV per atom with them on their usual meshes. In our tests on small cells of metals, the k-points left errors of up to 4 meV per atom in the mixing energy.", "The structure is the supercell's average, in YN's symmetry, and the atoms lie up to 0.32 Å from its sites. A learned potential took the relaxation's first steps, and DFT finished it."]}, "run_times": {"this_property": ["r²SCAN single point, 3 runs (2 atoms): from 4 s (3,456 k-points) to 5 s (7×7×7 k-mesh, spin-polarised) on 4 vCPUs (AMD EPYC), summing to 13 s.", "r²SCAN relaxation (2 atoms, 9×9×9 k-mesh, 4 steps): 4 s on 4 vCPUs (AMD EPYC).", "r²SCAN single point with band energies, 2 runs (2 atoms, 9×9×9 k-mesh): 3 s (bands at 146 k-points) and 3 s (bands at 5 k-points) on 4 vCPUs (AMD EPYC).", "The learned potential PET-MAD, first guess at the structure, which DFT may not use (2 atoms): 14 s on 4 vCPUs (AMD EPYC).", "r²SCAN single point, 12 runs: from 4 s (2 atoms, 14×14×14 k-mesh, light settings) to 95 s (2 atoms, 3,600 k-points, spin-polarised) on 4 vCPUs, summing to 3.6 min.", "r²SCAN single point (60 atoms, 120 k-points, spin-polarised): 7.7 min on 16 vCPUs (Intel Xeon).", "r²SCAN relaxation, 7 runs: from 9 s (4 atoms, 864 k-points, spin-polarised, 7 steps) to 24 s (4 atoms, 864 k-points, spin-polarised, 9 steps) on 4 vCPUs, summing to 93 s.", "r²SCAN relaxation, 7 runs (spin-polarised): from 5 s (8 atoms, 675 k-points, 6 steps) to 19 min (60 atoms, 60 k-points, 7 steps) on 16 vCPUs, summing to 34 min.", "r²SCAN single point with band energies (2 atoms, 22×22×22 k-mesh, bands at 332 k-points, spin-polarised): 12 s on 4 vCPUs (Intel Xeon).", "r²SCAN single point with band energies, 4 runs (60 atoms, 120 k-points, spin-polarised): from 5.3 min (bands at 45 k-points) to 14 min (bands at 15 k-points) on 16 vCPUs, summing to 35 min.", "The learned potential PET-OMat, relaxations of the shaken end members, with the choice of their supercell (60 atoms): 69 s on 4 vCPUs (Intel Xeon).", "icet and the learned potential PET-OMat, search for a special quasirandom structure, and its relaxation to start DFT from (60 atoms): 21 s on 4 vCPUs (Intel Xeon).", "Together these used 21 vCPU-hours.", "Its runs, timed or not, include those on its pure end members."]}}